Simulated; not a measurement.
{"formula": "RbGeClF2", "space_group": "P2_1/m", "property": "spin–orbit splittings at the band edges", "method": {"name": "r²SCAN with spin–orbit coupling", "program": "dft", "known_error": "In our tests on 11 semiconductors with no atom heavier than tellurium, r²SCAN's split-off energies were typically 5% under the measured ones (in Carrier and Wei, arXiv:cond-mat/0403409), while its gaps are usually too narrow, and its spin splittings have had only one test against measurement (Sakano et al., arXiv:1205.3005)."}, "notes": ["The bands, and so the gap, were made self-consistent with spin–orbit coupling, with no atom moved.", "The crystal has an inversion, which with time reversal keeps every level twofold, so no band's spins are split.", "Coordinates of k are in the reciprocal axes of the conventional cell.", "The remaining notes are on the crystal's structure and ground state.", "The gap of a halide in r²SCAN+rVV10 is typically 25 to 35% too narrow, by our tests."], "structure": {"cell": {"a": 5.433, "b": 5.992, "c": 7.259, "beta": 106.46}, "sites": [["Rb", "2e", 0.1642, 0.25, 0.3274], ["Ge", "2e", 0.3796, 0.25, 0.8718], ["Cl", "2e", 0.8101, 0.25, 0.8468], ["F", "4f", 0.2842, 0.0309, 0.6894]], "relaxed_in": "r²SCAN+rVV10", "starting_structure": "a calculated one, made by putting other elements into a structure from the Materials Project or the Crystallography Open Database and relaxing it with the learned potential PET-OMat"}, "values": {"r²SCAN_gap_without_the_coupling_eV": 3.87, "r²SCAN_gap_with_the_coupling_eV": 3.87, "valence_top_at": "zone-boundary point k = (0.5, 0, 0)", "conduction_bottom_at": "zone-boundary point k = (0.5, 0, −0.5)", "valence_spin_splitting_meV": 0, "valence_spin_splitting_coefficient_α_eV_Å": 0, "conduction_spin_splitting_meV": 0, "conduction_spin_splitting_coefficient_α_eV_Å": 0}, "ground_state": {"method": "r²SCAN+rVV10", "program": "dft", "energy_above_hull_meV_per_atom": 66, "magnetic_order": "none"}, "notes_on_the_results": {"notes": ["Without the coupling, neither edge is a threefold level that lies clear of the other bands, so no split-off energy is given."]}, "run_times": {"this_property": ["r²SCAN single point, 2 runs (10 atoms): 14 s (40 k-points) and 16 s (160 k-points) on 4 vCPUs (Intel Xeon).", "r²SCAN single point with band energies (10 atoms, 40 k-points, bands at 104 k-points): 11 s on 16 vCPUs (Intel Xeon).", "r²SCAN single point with band energies (10 atoms, 40 k-points, bands at 28 k-points): 15 s on 4 vCPUs (Intel Xeon).", "r²SCAN+SOC single point with band energies (10 atoms, 40 k-points, with a search for the band edges over many further k-points): 12 s on 16 vCPUs (Intel Xeon).", "Together these used 9.1 vCPU-minutes."]}}